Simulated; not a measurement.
{"formula": "Ti2Cu2AuZn2", "space_group": "R-3m", "property": "Bader charges", "method": {"name": "r²SCAN, with Bader's analysis of the density", "program": "our DFT code", "known_error": "In our tests on over 100 crystals, our DFT code's and VASP's mean charges of an element differed by 0.01 e in the median, and by about 0.3 e at most, in perchlorates, where our DFT code's match a calculation with all the electrons."}, "notes": ["A Bader charge is not an oxidation state: in a salt it's usually smaller, and in an alloy it also counts how the atoms share the space.", "Our own script averages the atoms' charges, and gives any maximum of the density on a bond between two like atoms of a non-metal or metalloid to those atoms.", "Electrons between the atoms, as in an electride, count as an atom's unless the density has a maximum there.", "The values leave out spin–orbit coupling.", "The remaining notes are on the crystal's structure and ground state.", "r²SCAN can give a metal moments that are too large, or that the real one lacks, and can choose the wrong order."], "caution": "The crystal's structure or ground state is in some doubt; see the notes after the results.", "structure": {"cell": {"a": 4.3, "c": 18.699}, "sites": [["Ti", "6c", 0, 0, 0.4332], ["Cu", "6c", 0, 0, 0.1536], ["Au", "3a", 0, 0, 0], ["Zn", "6c", 0, 0, 0.286]], "relaxed_in": "r²SCAN", "starting_structure": "a calculated one from the Alexandria database"}, "values": {"mean_charges_e": {"Ti": 1.2, "Cu": -0.58, "Au": -1.21, "Zn": -0.02}, "mean_basin_volumes_Å3": {"Ti": 11.0, "Cu": 14.6, "Au": 21.9, "Zn": 13.4}}, "ground_state": {"method": "r²SCAN", "program": "our DFT code", "energy_above_hull_meV_per_atom": 84, "magnetic_order": "antiferromagnetic"}, "notes_on_the_results": {"notes": ["The remaining notes are on the crystal's structure and ground state.", "In its magnetic order, a distortion strains the crystal by up to 0.3%, which is averaged out in the structure that is given."]}, "run_times": {"this_property": ["Our DFT code, r²SCAN single point with Bader charges (14 atoms, 800 k-points, spin-polarised): 61 s on 16 vCPUs (AMD EPYC)."]}}